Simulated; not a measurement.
{"formula": "YPt3B", "space_group": "P2_1/m", "property": "electric field gradients and quadrupole couplings", "method": {"name": "r²SCAN", "program": "dft", "known_error": "These runs use's own PAW data, which differ from the ground state's."}, "notes": ["The gradients are for atoms at rest. Vzz is the tensor's principal value of largest size. A coupling is the size of eQVzz/h, for the isotope's tabulated quadrupole moment Q (Stone, IAEA, INDC(NDS)-0833, 2021). A site's number counts its element's sites in the structure's order.", "Spin–orbit coupling is left out, which can move the gradients at and beside Pt. In our tests it moved some heavy elements' by next to nothing, and Bi's in Bi₂Se₃ by over half."], "caution": "Some of these results are doubtful; see the notes after them.", "values": {"sites": {"Y": {"Vzz_1e21_V_per_m2": -3.35, "asymmetry": 0.34}, "Pt1": {"Vzz_1e21_V_per_m2": -21.4, "asymmetry": 0.77, "Vzz_axis": "at 83° to its shortest bond (to B)"}, "Pt2": {"Vzz_1e21_V_per_m2": -15.0, "asymmetry": 0.87, "Vzz_axis": "at 54° to its shortest bond (to B)"}, "B": {"Vzz_1e21_V_per_m2": -0.66, "asymmetry": 0.25, "isotope": "11B", "quadrupole_coupling_size_MHz": 0.643, "highest_NQR_line_MHz": 0.325}}}, "structure": {"cell": {"a": 5.268, "b": 5.594, "c": 5.384, "beta": 96.5}, "sites": [["Y", "2e", 0.1414, 0.25, 0.2], ["Pt", "2e", 0.8665, 0.25, 0.6809], ["Pt", "4f", 0.36, 0.0062, 0.7416], ["B", "2e", 0.6284, 0.25, 0.962]], "relaxed_in": "r²SCAN", "starting_structure": "a calculated one from the Alexandria database"}, "ground_state": {"method": "r²SCAN", "program": "dft", "energy_above_hull_meV_per_atom": 85, "magnetic_order": "none"}, "notes_on_the_results": {"notes": ["By Löwdin's projections in the DFT code, Pt1's d orbitals hold 8.98 electrons, and dxy + dx²−y² − (dxz + dyz)/2 − dz² is −0.06, with z along the axis of Vzz; Pt2's d orbitals hold 8.90 electrons, and dxy + dx²−y² − (dxz + dyz)/2 − dz² is +0.07, with z along the axis of Vzz. These counts move charge from anions to cations, so they compare only between sites with like neighbours, and to about 0.03 electron. A positive imbalance makes Vzz more positive, but uneven p orbitals, which aren't counted, often outweigh it.", "The gradient at Pt1 and Pt2 is what is left of large parts that cancel.", "At Y and B, a coarser mesh of k-points may change the gradient by up to a quarter, or by 0.04 × 10²¹ V/m² where it is small.", "We haven't compared a gradient at Pt1 and Pt2 with measurement, so the known error doesn't cover it.", "Where the asymmetry is near 1, Vzz's sign and axis say little.", "The remaining notes are on the crystal's structure and ground state.", "The crystal lies 85 meV per atom above another structure of this formula, one built by analogy with a form of CePt₃B, in space group P4mm."]}, "run_times": {"this_property": ["r²SCAN single point with electric field gradients (10 atoms, 2,592 k-points): 79 s on 16 vCPUs (Intel Xeon).", "r²SCAN single point with electric field gradients on a coarser k-mesh as a check (10 atoms, 1,152 k-points): 4.8 min on 4 vCPUs (Intel Xeon).", "r²SCAN single point (10 atoms, 540 k-points): 28 s on 16 vCPUs (Intel Xeon).", "Together these used 48 vCPU-minutes."]}}